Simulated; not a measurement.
{"property": "hyperfine couplings of a paramagnetic defect, as ESR and ENDOR would see them", "host": "wurtzite GaN", "formula": "GaN", "defect": "Sc on a site of Ga next to a vacancy of N", "symbol": "Sc_Ga–v_N", "charge": 2, "spin_S": "1/2", "method": "Every coupling is calculated by DFT, and not measured, in the plane-wave PAW program VASP 6.6.1 (a patched build), with the tensors as in Szász, Hornos, Marsman and Gali (Phys. Rev. B 88, 075202). Each is under its method's name: the screened hybrid HSE06; DD-PBE0, an unscreened hybrid with a share of 1/ε∞ = 0.184 of exact exchange (with ε∞ from r²SCAN in our DFT code); the meta-GGA r²SCAN; or the GGA PBEsol. With less exact exchange a trapped carrier tends to spread further. The cell has 156 sites, on r²SCAN's lattice from our DFT code, with the Γ point alone, a cutoff of 405 eV and the PAW files Ga_d_GW, N and Sc_sv. The starting structure and the spin came from an earlier search over sites, shapes and spins, in r²SCAN and HSE06 in our DFT code. HSE06 relaxed it at that spin, aiming at forces under 0.05 eV/Å. Each method was then made self-consistent at that one structure and spin, from HSE06's orbitals. To show the one k-point's error, which is probably smaller in the hybrids, PBEsol was also run on a 2×2×2 Monkhorst–Pack mesh. The contact term includes VASP's perturbative term for the core's polarisation at N and Sc, which VASP finds with a GGA's potential in every method. It leaves out the frozen core's polarisation at Ga. The calculation is scalar-relativistic, with no spin–orbit coupling, and so has no g shift and no orbital term. It has no vibrations either. Nuclear spins, moments and abundances are from EasySpin's table, after Stone (IAEA INDC(NDS)-0658 and 0650).", "lab_check": "For nuclei other than transition-metal guests' own, the method passed its check against 73 measured couplings of 45 centres: HSE06's median error in a coupling's size was 7%, with 65 within 30%. DD-PBE0's was 7%, r²SCAN's 10% and PBEsol's 19%. HSE06's median error in 16 measured quadrupole couplings' sizes was 8%, and 58 of 71 centres had the point group of their source's model. Signs weren't checked, and many of the measured values were read from abstracts or from others' tables. Another 8 measured centres have no finished calculation.", "known_error": "In tests in HSE06 on a few centres, the largest coupling of the atom with the most spin changed by up to 7% in a cell twice as large (5 centres, in SiC, AlN, Si₃N₄ and HfO₂), by up to 3% with a higher cutoff and finer grids (9 centres), and by under 1% when relaxed further (10). In the first two of those tests, weaker couplings changed by up to 11% and 6%. All of those were at the Γ point. For five more centres in smaller cells of InGaZnO₄, In₂O₃ and ZnO, three of them at a mean-value point, the higher cutoff and finer grids changed none by over 4%. In narrower gaps the spin reaches further, and the errors are larger: for Se⁺ in Si, in PBEsol, 512 sites on a mesh changed the nearest Si's coupling by about 20%, and a weaker one by over a factor of two. Each PAW file was tested on a few small radicals or free ions, against all-electron X2C in PySCF in the same functional, with the coupling's operator by our own code. Each isotope below has VASP's error in a for the worst test with s-like spin, and for the worst with pure p or d spin, whose a comes from polarisation alone, where there was such a test. Those errors are percentages of the all-electron HSE06 value, and a positive one lies on the side away from zero. With p or d spin, much of r²SCAN's and PBEsol's difference from HSE06 in a is this error in the core's treatment, so b and the atoms' spins compare the functionals more fairly. The field gradients weren't tested in that way. Quadrupole couplings of B, Zn, Ga, Ge and In may be somewhat off. Searching 61 defects again, with three times the random moves, found a lower state at 7 of their 183 stable charges (4%).", "definitions": "Couplings are for H = S·A·I, with the state's whole spin S, and include the sign of the isotope's magnetic moment. The isotropic part a is the contact term. The axial part b is half of the dipolar principal value of largest size, so an axial tensor has a + 2b along its axis and a − b across it. At g = 2, 28.0 MHz splits a line by 1 mT. Vzz is the electric field gradient's principal value of largest size, and η is |Vxx − Vyy|/|Vzz|. In the methods other than HSE06, b and Vzz are from the principal values whose axes lie nearest to HSE06's. An atom's spin is the net spin, in electrons, of all the space that is nearer to it than to any other atom, so a vacancy's is shared among its neighbours. The parts by angular momentum are those within its PAW sphere, which misses much of a diffuse orbital and can take in some of a neighbour's. Places are in Å from the defect's middle. They and the axes are in the Cartesian frame of the primitive cell below. A small v is a vacancy.", "structure_in_HSE06": {"in_words": "One Sc lies on a 4-fold site of Ga, with 3 N at 2.02 to 2.05 Å. A 4-fold site of N is empty, 1.86 Å from the Sc.", "atoms_as_element_x_y_z_spin": ["Sc 0.77 0.44 0.28 0.21", "N 0.82 2.38 -0.29 0.00", "N 2.48 -0.47 -0.30 0.00", "N 0.82 0.47 2.32 0.00", "Ga -0.79 -2.50 0.43 0.16", "Ga -2.57 0.57 0.43 0.16", "Ga -0.79 -0.46 -2.55 0.12"]}, "spin_on_all_atoms_by_element": {"HSE06": {"Ga": 0.48, "N": 0.31, "Sc": 0.2}, "DD-PBE0": {"Ga": 0.48, "N": 0.32, "Sc": 0.2}, "r²SCAN": {"Ga": 0.46, "N": 0.34, "Sc": 0.19}, "PBEsol": {"Ga": 0.46, "N": 0.35, "Sc": 0.18}, "PBEsol on the mesh": {"Ga": 0.45, "N": 0.37, "Sc": 0.19}}, "isotopes": {"⁴⁵Sc": {"I": "7/2", "γ/2π_MHz/T": 10.359, "Q_barn": -0.22, "natural_abundance_percent": 100.0, "tests_on_radicals": {"with pure d spin": {"all_electron_a_in_HSE06_MHz": -230, "VASP's_error_percent": {"HSE06": 3, "r²SCAN": -24, "PBEsol": 4}}, "with s-like spin": {"all_electron_a_in_HSE06_MHz": 1569, "VASP's_error_percent": {"HSE06": -4, "r²SCAN": 1, "PBEsol": -4}}, "VASP's_error_in_b_in_HSE06_percent": 13}}, "⁶⁹Ga": {"I": "3/2", "γ/2π_MHz/T": 10.248, "Q_barn": 0.171, "natural_abundance_percent": 60.108, "tests_on_radicals": {"with s-like spin": {"all_electron_a_in_HSE06_MHz": 1783, "VASP's_error_percent": {"HSE06": -1, "r²SCAN": -3, "PBEsol": 0}}, "with pure p spin": {"all_electron_a_in_HSE06_MHz": -310, "VASP's_error_percent": {"HSE06": 22, "r²SCAN": 31, "PBEsol": 5}}, "VASP's_error_in_b_in_HSE06_percent": -2}}, "¹⁴N": {"I": "1", "γ/2π_MHz/T": 3.078, "Q_barn": 0.02044, "natural_abundance_percent": 99.632, "tests_on_radicals": {"with s-like spin": {"all_electron_a_in_HSE06_MHz": 127, "VASP's_error_percent": {"HSE06": 2, "r²SCAN": 13, "PBEsol": 5}}, "with pure p spin": {"all_electron_a_in_HSE06_MHz": 26.2, "VASP's_error_percent": {"HSE06": 6, "r²SCAN": 67, "PBEsol": 22}}, "VASP's_error_in_b_in_HSE06_percent": 3}}}, "about_the_shells": "No symmetry was imposed on the runs. The approximate point group has those of the crystal's operations that keep the nearby atoms within 0.07 Å (0.2 Å in a flexible network, if its bonds match), and the main spins and their couplings within 15%, in HSE06 or on a mesh if one was run. Spins and tensors are averaged over it, since the supercell and its k-point often have less symmetry than the defect. Where they split like nuclei by more than that, the group found is too low. A shell is the nuclei of one element that lie about as far from the defect's middle and whose principal values match within about 5% of the largest, by symmetry or by chance. Its values are their mean, and its place, neighbours and axis are those of one of them. Only the defect's own atoms, those with the most spin and the most strongly coupled are given, and none that lies nearly as close to the defect's image in the next cell. The values are for one frozen structure, whose spin can be gathered on fewer atoms than ESR finds. A real centre that hops or tunnels between like distortions shows their average, and one on another of the host's sites may differ.", "approximate_point_group": "Cs", "shells": [{"nucleus": "⁴⁵Sc", "count": 1, "role": "the defect's own and the one with the most spin in HSE06", "place_Å": "0.77 0.44 0.28", "neighbours": "3 N at 2.02 to 2.05 Å", "spin_on_each_atom": {"HSE06": 0.205, "DD-PBE0": 0.202, "r²SCAN": 0.192, "PBEsol": 0.184, "PBEsol on the mesh": 0.189}, "spin_in_its_sphere_in_HSE06": {"s": 0.014, "p": 0.02, "d": 0.058}, "isotropic_a_MHz": {"HSE06": 168, "DD-PBE0": 165, "r²SCAN": 176, "PBEsol": 151, "PBEsol on the mesh": 129}, "core's_part_of_a_in_HSE06_MHz": -8.95, "axial_b_MHz": {"HSE06": 19.3, "DD-PBE0": 19.0, "r²SCAN": 18.5, "PBEsol": 17.3, "PBEsol on the mesh": 18.2}, "principal_values_in_HSE06_MHz": [207, 149, 149], "axis_of_b_in_HSE06": "0.84 0.49 0.24", "quadrupole_coupling_eQVzz/h_MHz": {"HSE06": -33.8, "DD-PBE0": -33.9, "r²SCAN": -34.0, "PBEsol": -34.1, "PBEsol on the mesh": -33.2}, "η_in_HSE06": 0.16}, {"nucleus": "⁶⁹Ga", "count": 2, "place_Å": "-0.79 -2.50 0.43", "from_the_nearest_atom_with_the_most_spin_Å": 3.34, "neighbours": "3 N at 1.88 to 1.90 Å", "spin_on_each_atom": {"HSE06": 0.162, "DD-PBE0": 0.158, "r²SCAN": 0.153, "PBEsol": 0.146, "PBEsol on the mesh": 0.147}, "spin_in_its_sphere_in_HSE06": {"s": 0.002, "p": 0.037, "d": 0.009}, "isotropic_a_MHz": {"PBEsol": 54.0, "PBEsol on the mesh": 40.8}, "axial_b_MHz": {"HSE06": 27.7, "DD-PBE0": 27.6, "r²SCAN": 28.3, "PBEsol": 26.3, "PBEsol on the mesh": 27.3}, "principal_values_in_HSE06_MHz": [73.8, -9.36, -8.91], "axis_of_b_in_HSE06": "0.01 0.95 -0.32", "quadrupole_coupling_eQVzz/h_MHz": {"HSE06": 83.6, "DD-PBE0": 82.8, "r²SCAN": 79.5, "PBEsol": 79.0, "PBEsol on the mesh": 78.1}, "η_in_HSE06": 0.09}, {"nucleus": "⁶⁹Ga", "count": 1, "place_Å": "-0.79 -0.46 -2.55", "from_the_nearest_atom_with_the_most_spin_Å": 3.35, "neighbours": "3 N at 1.88 to 1.89 Å", "spin_on_each_atom": {"HSE06": 0.12, "DD-PBE0": 0.117, "r²SCAN": 0.112, "PBEsol": 0.111, "PBEsol on the mesh": 0.113}, "spin_in_its_sphere_in_HSE06": {"s": -0.001, "p": 0.024, "d": 0.008}, "isotropic_a_MHz": {"HSE06": -40.3, "DD-PBE0": -37.1, "r²SCAN": -34.6, "PBEsol": -11.5, "PBEsol on the mesh": -13.4}, "axial_b_MHz": {"HSE06": 18.7, "DD-PBE0": 18.8, "r²SCAN": 19.2, "PBEsol": 18.7, "PBEsol on the mesh": 19.6}, "principal_values_in_HSE06_MHz": [-59.1, -58.9, -2.89], "axis_of_b_in_HSE06": "0.00 0.00 1.00", "quadrupole_coupling_eQVzz/h_MHz": {"HSE06": 92.0, "DD-PBE0": 91.2, "r²SCAN": 88.5, "PBEsol": 87.3, "PBEsol on the mesh": 86.7}, "η_in_HSE06": 0.06}, {"nucleus": "⁶⁹Ga", "count": 2, "caution": "Some of these results are doubtful; see the notes after them.", "place_Å": "-3.97 3.26 0.37", "from_the_nearest_atom_with_the_most_spin_Å": 5.52, "neighbours": "4 N at 1.93 to 2.00 Å", "spin_on_each_atom": {"HSE06": 0.004, "DD-PBE0": 0.005, "r²SCAN": 0.005, "PBEsol": 0.005, "PBEsol on the mesh": 0.004}, "spin_in_its_sphere_in_HSE06": {"s": 0.002, "p": 0.003, "d": 0.001}, "isotropic_a_MHz": {"HSE06": 26.4, "DD-PBE0": 28.1, "r²SCAN": 30.2, "PBEsol": 35.1, "PBEsol on the mesh": 13.8}, "axial_b_MHz": {"HSE06": 2.02, "DD-PBE0": 2.1, "r²SCAN": 2.25, "PBEsol": 2.22, "PBEsol on the mesh": 2.28}, "principal_values_in_HSE06_MHz": [30.4, 24.5, 24.2], "axis_of_b_in_HSE06": "0.87 -0.37 -0.33", "quadrupole_coupling_eQVzz/h_MHz": {"HSE06": 15.3, "DD-PBE0": 15.2, "r²SCAN": 15.0, "PBEsol": 14.9, "PBEsol on the mesh": 14.6}, "η_in_HSE06": 0.43, "notes_on_the_results": {"caution": ["Between the one k-point and the mesh, PBEsol differs by over a third in this shell's largest hyperfine coupling, so every method is rough there."]}}, {"nucleus": "⁶⁹Ga", "count": 2, "caution": "Some of these results are doubtful; see the notes after them.", "place_Å": "-2.38 -5.08 0.36", "from_the_nearest_atom_with_the_most_spin_Å": 6.35, "neighbours": "4 N at 1.92 to 1.98 Å", "spin_on_each_atom": {"HSE06": 0.003, "DD-PBE0": 0.003, "r²SCAN": 0.004, "PBEsol": 0.004, "PBEsol on the mesh": 0.003}, "spin_in_its_sphere_in_HSE06": {"s": 0.001, "p": 0.002, "d": 0.001}, "isotropic_a_MHz": {"HSE06": 19.6, "DD-PBE0": 20.9, "PBEsol": 26.0, "PBEsol on the mesh": 6.88}, "axial_b_MHz": {"HSE06": 1.4, "DD-PBE0": 1.45, "r²SCAN": 1.55, "PBEsol": 1.46, "PBEsol on the mesh": 1.64}, "principal_values_in_HSE06_MHz": [22.4, 18.4, 18.0], "axis_of_b_in_HSE06": "-0.06 0.95 -0.32", "quadrupole_coupling_eQVzz/h_MHz": {"HSE06": 13.4, "DD-PBE0": 13.3, "r²SCAN": 13.0, "PBEsol": 13.0, "PBEsol on the mesh": 12.7}, "η_in_HSE06": 0.56, "notes_on_the_results": {"caution": ["Between the one k-point and the mesh, PBEsol differs by over a third in this shell's largest hyperfine coupling, so every method is rough there."]}}, {"nucleus": "⁶⁹Ga", "count": 1, "caution": "Some of these results are doubtful; see the notes after them.", "place_Å": "0.85 0.49 -4.85", "from_the_nearest_atom_with_the_most_spin_Å": 5.13, "neighbours": "4 N at 1.93 to 2.04 Å", "spin_on_each_atom": {"HSE06": 0.004, "DD-PBE0": 0.004, "r²SCAN": 0.004, "PBEsol": 0.004, "PBEsol on the mesh": 0.003}, "spin_in_its_sphere_in_HSE06": {"s": 0.001, "p": 0.002, "d": 0.001}, "isotropic_a_MHz": {"HSE06": 18.0, "DD-PBE0": 19.4, "r²SCAN": 21.2, "PBEsol": 25.4, "PBEsol on the mesh": 8.07}, "axial_b_MHz": {"HSE06": 1.51, "DD-PBE0": 1.56, "r²SCAN": 1.68, "PBEsol": 1.61, "PBEsol on the mesh": 1.59}, "principal_values_in_HSE06_MHz": [21.0, 16.5, 16.4], "axis_of_b_in_HSE06": "0.14 0.08 0.99", "quadrupole_coupling_eQVzz/h_MHz": {"HSE06": 24.5, "DD-PBE0": 24.4, "r²SCAN": 24.1, "PBEsol": 23.7, "PBEsol on the mesh": 23.5}, "η_in_HSE06": 0.28, "notes_on_the_results": {"caution": ["Between the one k-point and the mesh, PBEsol differs by over a third in this shell's largest hyperfine coupling, so every method is rough there."]}}, {"nucleus": "⁶⁹Ga", "count": 2, "caution": "Some of these results are doubtful; see the notes after them.", "place_Å": "-0.77 -2.31 -4.87", "from_the_nearest_atom_with_the_most_spin_Å": 6.04, "neighbours": "4 N at 1.92 to 2.00 Å", "spin_on_each_atom": {"HSE06": 0.003, "DD-PBE0": 0.003, "r²SCAN": 0.003, "PBEsol": 0.004, "PBEsol on the mesh": 0.003}, "spin_in_its_sphere_in_HSE06": {"s": 0.001, "p": 0.002, "d": 0.001}, "isotropic_a_MHz": {"HSE06": 13.2, "DD-PBE0": 14.3, "r²SCAN": 15.5, "PBEsol": 19.5, "PBEsol on the mesh": 5.28}, "axial_b_MHz": {"HSE06": 1.41, "DD-PBE0": 1.47, "r²SCAN": 1.6, "PBEsol": 1.56, "PBEsol on the mesh": 1.61}, "principal_values_in_HSE06_MHz": [16.0, 11.8, 11.7], "axis_of_b_in_HSE06": "0.01 -0.16 0.99", "quadrupole_coupling_eQVzz/h_MHz": {"HSE06": 18.2, "DD-PBE0": 18.1, "r²SCAN": 17.8, "PBEsol": 17.4, "PBEsol on the mesh": 17.2}, "η_in_HSE06": 0.49, "notes_on_the_results": {"caution": ["Between the one k-point and the mesh, PBEsol differs by over a third in this shell's largest hyperfine coupling, so every method is rough there."]}}, {"nucleus": "¹⁴N", "count": 4, "place_Å": "-0.77 -2.28 2.31", "from_the_nearest_atom_with_the_most_spin_Å": 3.73, "neighbours": "4 Ga at 1.90 to 1.98 Å", "spin_on_each_atom": {"HSE06": 0.034, "DD-PBE0": 0.034, "r²SCAN": 0.035, "PBEsol": 0.034, "PBEsol on the mesh": 0.035}, "spin_in_its_sphere_in_HSE06": {"s": 0.002, "p": 0.022}, "isotropic_a_MHz": {"PBEsol": 5.85, "PBEsol on the mesh": 3.26}, "core's_part_of_a_in_HSE06_MHz": -1.61, "axial_b_MHz": {"HSE06": 1.77, "DD-PBE0": 1.79, "r²SCAN": 1.91, "PBEsol": 1.68, "PBEsol on the mesh": 1.8}, "principal_values_in_HSE06_MHz": [9.36, 4.08, 4.02], "axis_of_b_in_HSE06": "-0.05 -0.63 0.77", "quadrupole_coupling_eQVzz/h_MHz": {"HSE06": 0.73, "DD-PBE0": 0.72, "r²SCAN": 0.73, "PBEsol": 0.66, "PBEsol on the mesh": 0.63}, "η_in_HSE06": 0.59}], "agreement_between_methods": {"about": "Each is against HSE06. The overlap is 1 − Σ|s − s′|/Σ(|s| + |s′|) over all atoms, and is 1 where their spins are the same. The counts and the mean are over the shells above that have a principal value of 5 MHz or more in HSE06, and the mean is of the changes' sizes, in the principal value whose axis lies nearest to that of HSE06's largest.", "DD-PBE0": {"overlap_of_the_atoms'_spins": 0.99, "shells_with_the_same_sign_of_a": "8 of 8", "same_strongest_shell": true, "mean_change_in_the_largest_principal_value_percent": 5}, "r²SCAN": {"overlap_of_the_atoms'_spins": 0.96, "shells_with_the_same_sign_of_a": "8 of 8", "same_strongest_shell": true, "mean_change_in_the_largest_principal_value_percent": 13}, "PBEsol": {"overlap_of_the_atoms'_spins": 0.94, "shells_with_the_same_sign_of_a": "8 of 8", "same_strongest_shell": true, "mean_change_in_the_largest_principal_value_percent": 30}}, "host_crystal": {"space_group": "P6_3mc", "primitive_cell_Å": ["3.1839 0.0000 0.0000", "-1.5920 2.7574 0.0000", "0.0000 0.0000 5.1846"], "supercell_matrix": [[3, -1, 1], [-2, -3, 2], [1, -2, -2]], "nearest_image_Å": 12.6}, "run_times": ["a rough start in PBEsol or PBEsol+U, an HSE06 relaxation, and the couplings in HSE06 and then in the three other methods, and in PBEsol on a mesh, in VASP (155 atoms): 6,788 s on 32 vCPUs (AMD EPYC)."]}